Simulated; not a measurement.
{"formula": "CuMg14VO16", "space_group": "Pmmm", "property": "relaxed structure and formation energy", "method": {"name": "r²SCAN+U (U = 1 eV on V)", "program": "dft", "known_error": "On oxides and halides with a U in our tests, it missed measured formation enthalpies by 0.03 eV per atom and volumes by 1% on average. Its competing phases and elements may have used any of our builds. Put on one zero, their energies agreed within 0.13 meV per atom in nine of ten, but about one magnetic run in fifty ended in another state."}, "notes": ["A learned potential took the relaxation's first steps, and DFT finished it. No distortion of lower symmetry was looked for, except any that an order of spins or orbitals brings, so the crystal may be unstable against one.", "The hull is built from a list of measured and predicted phases of these elements, in the same method. Most of those were relaxed by a learned potential and then loosely by DFT, which in a few left the potential's cell as it was.", "The energies of the metals with a U, and of O₂, F₂ and Cl₂, each have a shift that is fitted to measured formation enthalpies.", "The states at the Fermi level are averaged over about 0.1 eV.", "A label such as Mg1 counts that element's sites, in the structure's order.", "The formation energy is relative to fcc Cu, hcp Mg, V's fitted energy and O₂'s fitted energy.", "Our list of phases has no other structure of this formula, so none was compared.", "The relaxed crystal is itself among the listed phases, one from the Materials Project.", "r²SCAN binds monovalent Cu in oxides too weakly against divalent Cu and the metal, by about 0.1 eV for each Cu atom in our test against measurement. So it makes Cu₂O unstable against CuO and Cu, though the real one is stable.", "r²SCAN+U can choose the wrong magnetic order, or give one to a crystal that really has none.", "With a U, an order of the d orbitals can distort a crystal far more than it really does."], "caution": "Some of these results are doubtful; see the notes after them.", "values": {"formation_energy_eV_per_atom": -2.844, "energy_above_hull_meV_per_atom": 61, "band_gap_eV": 0.0, "states_at_fermi_level_per_eV_per_atom": 0.04, "unenhanced_sommerfeld_coefficient_mJ_per_K2_per_mol_of_atoms": 0.1, "density_g_per_cm3": 3.94, "volume_Å3_per_atom": 9.37, "magnetic_order": "ferrimagnetic", "kind_of_order_is_decided_in_this_method": false, "net_moment_μB_per_formula_unit": 2.0, "dimensions_of_bonding": 3, "is_polar": false, "nearest_neighbours_Å": {"Mg–O": 2.03, "Cu–O": 2.09, "V–O": 2.09}, "neighbours": {"Cu": "6 O (2 at 2.09, 2 at 2.19 and 2 at 2.21 Å) [CuO₆ octahedron]", "Mg1, Mg2, Mg4 and Mg6": "6 O at 2.03 to 2.15 Å [MgO₆ octahedron]", "Mg3, Mg5 and Mg7": "6 O at 2.09 to 2.15 Å [MgO₆ octahedron, angles 87 to 96°]", "V": "6 O (4 at 2.09 and 2 at 2.12 Å) [VO₆ octahedron]", "O1": "2 Cu at 2.09 Å and 4 Mg (2 at 2.09 and 2 at 2.10 Å)", "O2, O3 and O9": "6 Mg at 2.08 to 2.14 Å", "O4": "2 V at 2.09 Å and 4 Mg at 2.15 Å", "O5 and O7": "5 Mg at 2.03 to 2.09 Å and 1 Cu at 2.19 to 2.21 Å", "O6 and O8": "1 V at 2.09 to 2.12 Å and 5 Mg at 2.09 to 2.15 Å"}, "shortest_distances_of_other_pairs_Å": {"Mg–Mg": 2.95, "Cu–Mg": 2.95, "Mg–V": 3.0}, "lowest_mixture_of_other_formulas": [{"formula": "MgO", "space_group": "Fm-3m", "share_of_atoms": 0.812, "formation_energy_eV_per_atom": -3.047, "structure_is_from": "the Materials Project"}, {"formula": "MgVO3", "space_group": "Cmcm", "share_of_atoms": 0.156, "formation_energy_eV_per_atom": -2.749, "structure_is_from": "the Materials Project"}, {"formula": "Cu", "share_of_atoms": 0.031}], "energy_above_that_mixture_meV_per_atom": 61}, "structure": {"cell": {"a": 4.184, "b": 8.449, "c": 8.48}, "sites": [["Cu", "1a", 0, 0, 0], ["Mg", "1c", 0, 0, 0.5], ["Mg", "1e", 0, 0.5, 0], ["Mg", "2o", 0.5, 0.248, 0], ["Mg", "2p", 0.5, 0.246, 0.5], ["Mg", "2s", 0.5, 0, 0.2481], ["Mg", "2t", 0.5, 0.5, 0.2461], ["Mg", "4u", 0, 0.2467, 0.2463], ["V", "1g", 0, 0.5, 0.5], ["O", "1b", 0.5, 0, 0], ["O", "1d", 0.5, 0, 0.5], ["O", "1f", 0.5, 0.5, 0], ["O", "1h", 0.5, 0.5, 0.5], ["O", "2m", 0, 0.2589, 0], ["O", "2n", 0, 0.2531, 0.5], ["O", "2q", 0, 0, 0.2612], ["O", "2r", 0, 0.5, 0.2504], ["O", "4v", 0.5, 0.2503, 0.2506]], "relaxed_in": "r²SCAN+U (U = 1 eV on V)", "before_relaxation": {"source": "a calculated one from the Materials Project", "space_group": "P4/mmm", "cell": {"a": 8.612, "c": 4.251}, "sites": [["Cu", "1a", 0, 0, 0], ["Mg", "2f", 0, 0.5, 0], ["Mg", "4j", 0.246, 0.246, 0], ["Mg", "4m", 0.2476, 0, 0.5], ["Mg", "4o", 0.2453, 0.5, 0.5], ["V", "1c", 0.5, 0.5, 0], ["O", "1b", 0, 0, 0.5], ["O", "1d", 0.5, 0.5, 0.5], ["O", "2e", 0, 0.5, 0.5], ["O", "4k", 0.2504, 0.2504, 0.5], ["O", "4l", 0.2606, 0, 0], ["O", "4n", 0.2514, 0.5, 0]]}}, "notes_on_the_results": {"notes": ["The crystal's structure is within 0.1 Å of space group P4/mmm.", "The crystal's relaxation began in space group P4/mmm with 32 atoms in the primitive cell, and didn't keep that symmetry.", "Through its 6 O, Cu shares edges with 12 Mg, and corners with 2 Cu (Cu–O–Cu 180°) and 4 Mg. Through its 6 O, each Mg shares edges with 0 to 2 Cu, 10 to 12 Mg and 0 to 2 V, and corners with 0 to 2 Cu, 2 to 6 Mg (Mg–O–Mg 173 to 180°) and 0 to 2 V. Through its 6 O, V shares edges with 12 Mg, and corners with 4 Mg and 2 V (V–O–V 180°).", "The magnetic order is undecided, since the lowest states are too close to rank with confidence.", "Occupations of the d shells' natural orbitals, out of 1 for each spin, with U = 1 eV on V: V, majority 1.00, 0.99, 0.61, 0.20, 0.19 and minority 0.17, 0.16, 0.07 × 2, 0.06.", "The electrons with a U may settle in several states, and this is the lowest that a search found in this cell. The orbitals with a U have less symmetry than the starting structure, and the atoms were free to follow.", "Its Fermi level lies about 0.6 eV below a gap of about 1.8 eV, with 1 hole between them for every 32 atoms.", "The crystal comes out as a metal with its U, which suits insulators: a U favours moments, and an order of charges or orbitals that would open a gap can be missed."]}, "run_times": {"relaxation_and_ground_state": ["The learned potential PET-OMat, first guess at the structure, which DFT may not use (32 atoms): 14 s on 4 vCPUs (AMD EPYC).", "r²SCAN+U single point (32 atoms, 32 k-points, spin-polarised): 63 s on 4 vCPUs (Intel Xeon).", "r²SCAN+U search for the lowest filling of the orbitals, 3 runs (32 atoms, 8 k-points, spin-polarised, light settings): 36 s to 5.5 min each on 4 vCPUs, summing to 8.2 min.", "r²SCAN+U single point, 10 runs (32 atoms): from 15 s (24 k-points, spin-polarised, light settings) to 56 s (32 k-points, spin-polarised) on 4 vCPUs, summing to 4.9 min.", "r²SCAN+U single point, 12 runs (spin-polarised, light settings): from 12 s (32 atoms, 96 k-points) to 1.8 min (128 atoms, 24 k-points) on 16 vCPUs, summing to 8.5 min.", "r²SCAN+U relaxation, 9 runs (spin-polarised): from 42 s (32 atoms, 160 k-points, 2 steps) to 16 min (128 atoms, 192 k-points, 2 steps) on 16 vCPUs (Intel Xeon), summing to 48 min.", "r²SCAN+U single point with band energies, 2 runs (32 atoms, 768 k-points, spin-polarised): 74 s (bands at 12 k-points) and 2.1 min (bands at 158 k-points) on 16 vCPUs (Intel Xeon).", "Together these used 17 vCPU-hours."]}}